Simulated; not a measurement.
{"formula": "Na2CoPdO4", "space_group": "P2/m", "property": "refractive index and optical absorption", "method": {"name": "r²SCAN+U by independent particles, moved to HSE06's gap, without excitons, local fields, phonons or spin–orbit coupling", "program": "dft", "known_error": "In our test on pyrite, in which so large a shift was set by d levels, this method put the edge of absorption over 1 eV too high."}, "notes": ["The onsets share the error of HSE06's gap. In our one test on a magnet of a 4d or 5d metal HSE06's gap was about 2 eV wider than the measured one, and in 44 magnetic insulators of 3d metals it missed by 0.7 eV on average.", "Coordinates of k are in the reciprocal axes of the conventional cell.", "The remaining notes are on the crystal's structure and ground state.", "r²SCAN+U can choose the wrong magnetic order, or give one to a crystal that really has none."], "caution": "Some of these results are doubtful; see the notes after them.", "structure": {"cell": {"a": 5.462, "b": 2.959, "c": 5.556, "beta": 111.28}, "sites": [["Na", "1a", 0, 0, 0], ["Na", "1e", 0.5, 0.5, 0], ["Co", "1f", 0, 0.5, 0.5], ["Pd", "1g", 0.5, 0, 0.5], ["O", "2m", 0.2038, 0, 0.7082], ["O", "2n", 0.2461, 0.5, 0.3136]], "relaxed_in": "r²SCAN+U (U = 2.3 eV on Co)", "starting_structure": "a calculated one from the Alexandria database"}, "values": {"refractive_index_at_long_wavelengths": 2.35, "electronic_permittivity": 5.52, "refractive_index_at_589_nm": 2.57, "refractive_index_at_589_nm_by_polarisation": {"perpendicular to the ab plane": 2.18, "along b": 2.56, "along a": 2.93}, "birefringence_at_long_wavelengths": 0.49, "birefringence_at_589_nm": 0.75, "abbe_number": null, "onset_of_direct_absorption_at_1_per_μm_eV": 2.43, "onset_above_band_gap_eV": 0.86, "onset_of_direct_absorption_at_10_per_μm_eV": 2.58, "direct_absorption_at_589_nm_per_μm": 0, "efficiency_of_an_ideal_solar_cell_0.5_μm_thick_by_direct_absorption_percent": 7.9}, "ground_state": {"method": "r²SCAN+U", "program": "dft", "energy_above_hull_meV_per_atom": 87, "magnetic_order": "ferromagnetic"}, "notes_on_the_results": {"notes": ["The shift to HSE06's gap, of 1.39 eV, is probably set by d or f levels. It would then be false for the other transitions, and this spectrum far from the real one.", "Every transition is moved up by 1.39 eV, which makes the least direct gap 2.43 eV, as in HSE06. The band gap in HSE06 is 1.57 eV, and without a phonon or the flip of a spin nothing is absorbed between the two.", "The transition across r²SCAN+U's least direct gap, at a point near k = (0.5, 0.31, 0), is weak: its Kane energy 2|p|²/m is 0.20 eV, as a mean over polarisations. No transition at that point up to 3.0 eV higher has a mean Kane energy of 1 eV.", "Some polarisation reaches 1 per μm at 2.43 eV, and at 2.58 eV all of them do, a spread of 0.15 eV. The first polarisation lies at 10° from a and the last perpendicular to the ab plane, 83° apart.", "Up to 9 eV, the mean ε₂, smoothed by 0.1 eV, has peaks of 2.2 at 2.7 eV, 5.3 at 3.8 eV, 7.4 at 5.1 eV and 4.2 at 7.8 eV.", "The mean index rises by 0.3629 from 656 to 486 nm, for an Abbe number of 4.3, which doesn't count, since the crystal absorbs at or near those wavelengths.", "Sunlight (AM1.5G) offers 26.5 mA/cm² above the band gap of 1.57 eV, of which a film 500 nm thick on a mirror, with no reflection at its front, absorbs 7.0 by direct transitions. With only the radiative loss of a perfect absorber with that gap, a film's efficiency would be 7.9%. That is as uncertain as the absorption near the edge.", "The shift exceeds the gap that it corrects, so the strength of the absorption near the edge is uncertain. Where that absorption is strong, the index is uncertain too, even at long wavelengths. In a magnet one shift for all transitions is crude, and those within an ion's own shell, which colour many such crystals, are missing.", "HSE06 can hold up moments and open a false gap in a compound of a 4d or 5d metal that is really a metal, as many ruthenates and molybdates are.", "If this gap lies between the filled and the empty d levels of Co, HSE06 may overstate it, since in pyrite it sets such levels over 1 eV farther apart than GW does (Zhang and Jiang, 2021, Front. Chem. 9, 747972). The onsets would then be too high, and the index too low.", "The remaining notes are on the crystal's structure and ground state.", "The gap depends on the magnetic order: on the k-points of the final runs in r²SCAN+U, an order with opposed spins at +1.7 meV per Pd has a gap about 0.4 eV wider than the given order's.", "The crystal has moments on Pd, which has no U, and in our tests on such compounds the gap in r²SCAN+U was typically a third of HSE06's."]}, "run_times": {"this_property": ["HSE06 single point with band energies (8 atoms, 80 k-points, bands at 7 k-points, spin-polarised): 22 s on 16 vCPUs (Intel Xeon).", "r²SCAN+U single point with independent-particle optics (8 atoms, 480 k-points, 70 bands, k·p interpolation between the k-points, spin-polarised): 35 s on 16 vCPUs (Intel Xeon).", "r²SCAN+U single point with independent-particle optics (8 atoms, 480 k-points, 1 k-point for the optics, 21 empty bands, spin-polarised): 37 s on 16 vCPUs (Intel Xeon).", "Together these used 25 vCPU-minutes."]}}